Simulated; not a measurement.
{"formula": "Ba3Br5Cl", "space_group": "C2/c", "property": "orbital make-up of the electronic states", "method": {"name": "r²SCAN+rVV10, with Löwdin's projections of the states", "program": "our DFT code", "known_error": "In our tests on 61 crystals, our DFT code and VASP agreed within 0.05 eV on a centre and 1 point on a share nine times in ten, but another choice of orbitals often changes a share by 10 to 60% of itself, and typically moves a centre by 0.1 eV, or by 0.3 for an early metal's d and 0.7 for a metal's p."}, "notes": ["Our DFT code projects the states on free atoms' orbitals, made orthogonal by Löwdin's method, and our own script averages over energy, so counts and shares are approximate.", "A shell's centre is the mean energy of the middle 80% of its filled states, over all its element's atoms, and its marks are the means around their 10% and 90% points. Its count includes its share of the bonds, so a formally empty shell has one too.", "Energies are from the valence-band top, and states are counted down to −17 eV. A shell may have gaps between its marks, so its centre is a mean and needn't be a level. Weight in a distant band can pull a mark far out, and the centre too.", "The shares of the highest filled and the lowest empty state are means over any states that are degenerate with them. Those within 0.3 eV can differ, since a flatter band nearby can outweigh that state.", "The rest of the states lies in shells that aren't named, such as most elements' outer s, or in no orbital, as between the atoms. At the lowest empty state it is so large that the named shells are a poor description. Most metals' empty p shells aren't projected on, so their neighbours' counts and shares take in part of that weight.", "The empty d shell of Ba is projected on for the shares, and not for the counts.", "The d shell of Ba is wide enough to take in part of the neighbours' states, so its weight in the filled states can be too high.", "These states are calculated without spin–orbit coupling, which would split Ba 5p and Br 4p.", "The remaining notes are on the crystal's structure and ground state.", "The gap of a halide in r²SCAN+rVV10 is typically 25 to 35% too narrow, by our tests."], "structure": {"cell": {"a": 17.001, "b": 7.606, "c": 10.761, "beta": 108.47}, "sites": [["Ba", "4a", 0, 0, 0], ["Ba", "8f", 0.1628, 0.4912, 0.3312], ["Br", "4e", 0, 0.7483, 0.25], ["Br", "8f", 0.166, 0.2514, 0.5838], ["Br", "8f", 0.1674, 0.2468, 0.0828], ["Cl", "4e", 0, 0.2446, 0.25]], "relaxed_in": "r²SCAN+rVV10", "starting_structure": "a calculated one from the Alexandria database"}, "values": {"filled_shells": {"Ba 5p": {"electrons_per_atom": 6.0, "centre_eV": -11.08, "lower_mark_eV": -11.5, "upper_mark_eV": -10.8}, "Br 4p": {"electrons_per_atom": 5.8, "centre_eV": -1.09, "lower_mark_eV": -1.9, "upper_mark_eV": -0.3}, "Cl 3p": {"electrons_per_atom": 5.8, "centre_eV": -1.48, "lower_mark_eV": -2.0, "upper_mark_eV": -0.6}}, "shares_within_0.3_eV_of_the_valence_band_top_percent": {"Br 4p": 94, "Cl 3p": 2, "Ba 5d": 2, "the rest": 1}, "shares_within_0.3_eV_of_the_conduction_band_bottom_percent": {"Ba 5d": 75, "Br 4p": 6, "Cl 3p": 1, "the rest": 18}, "shares_of_the_highest_filled_state_percent": {"Br 4p": 98, "Cl 3p": 1, "the rest": 1}, "shares_of_the_lowest_empty_state_percent": {"Ba 5d": 2, "the rest": 98}}, "ground_state": {"method": "r²SCAN+rVV10", "program": "our DFT code", "energy_above_hull_meV_per_atom": 41, "magnetic_order": "none"}, "notes_on_the_results": {"notes": ["The highest energy at which Ba 5p holds most of the states is −10.65 eV, and the next band begins 8.20 eV above that."]}, "run_times": {"this_property": ["Our DFT code, r²SCAN+rVV10 single point with density of states, 2 runs (18 atoms, 48 k-points, 384-point k-mesh for the density of states): 1.8 to 2.7 min each on 16 vCPUs (Intel Xeon).", "Of these, the runs added for the analysis of the shells (methods run: r²SCAN+rVV10) used 43 vCPU-minutes.", "Of these, the runs added for the analysis of the band edges (methods run: r²SCAN+rVV10) used 29 vCPU-minutes.", "A calculation may also rest on runs that weren't added for it."]}}